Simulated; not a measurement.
{"formula": "La12GeSi6", "space_group": "Im-3", "property": "electric field gradients and quadrupole couplings", "method": {"name": "r²SCAN", "program": "dft", "known_error": "In our tests on 74 crystals, 83 quadrupole couplings of various elements lay typically 10% from the measured ones, and within 25% four times in five, though small ones can be far off."}, "notes": ["The gradients are for atoms at rest. Vzz is the tensor's principal value of largest size. A coupling is the size of eQVzz/h, for the isotope's tabulated quadrupole moment Q (Stone, IAEA, INDC(NDS)-0833, 2021)."], "caution": "Some of these results are doubtful; see the notes after them.", "structure": {"cell": {"a": 10.445}, "sites": [["La", "24g", 0, 0.1885, 0.2949], ["Ge", "2a", 0, 0, 0], ["Si", "12e", 0.112, 0, 0.5]], "relaxed_in": "r²SCAN", "starting_structure": "a calculated one from the Alexandria database"}, "values": {"sites": {"La": {"Vzz_1e21_V_per_m2": 10.8, "asymmetry": 0.28, "Vzz_axis": "along ⟨100⟩", "isotope": "139La", "quadrupole_coupling_size_MHz": 53.8, "highest_NQR_line_MHz": 11.4}, "Ge": {"Vzz_1e21_V_per_m2": 0.0}, "Si": {"Vzz_1e21_V_per_m2": -1.71, "asymmetry": 0.0}}}, "ground_state": {"method": "r²SCAN", "program": "dft", "energy_above_hull_meV_per_atom": 88, "magnetic_order": "none"}, "notes_on_the_results": {"notes": ["At Si, a coarser mesh of k-points may change the gradient by up to a quarter, or by 0.04 × 10²¹ V/m² where it is small."]}, "run_times": {"this_property": ["r²SCAN single point with electric field gradients, 2 runs (19 atoms): 6 s (6×6×6 k-mesh) and 7 s (7×7×7 k-mesh) on 16 vCPUs (AMD EPYC)."]}}